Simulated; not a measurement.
{"formula": "Pd3Ag2Al", "space_group": "Cmmm", "property": "Bader charges", "method": {"name": "r²SCAN, with Bader's analysis of the density", "program": "our DFT code", "known_error": "In our tests on over 100 crystals, our DFT code's and VASP's mean charges of an element differed by 0.01 e in the median, and by about 0.3 e at most, in perchlorates, where our DFT code's match a calculation with all the electrons."}, "notes": ["Sites are numbered by element in the order of the structure's list, and are given only where an element's atoms differ by 0.05 e or more.", "A Bader charge is not an oxidation state: in a salt it's usually smaller, and in an alloy it also counts how the atoms share the space.", "Our own script averages the atoms' charges, and gives any maximum of the density on a bond between two like atoms of a non-metal or metalloid to those atoms.", "Electrons between the atoms, as in an electride, count as an atom's unless the density has a maximum there."], "values": {"mean_charges_e": {"Pd": -0.66, "Ag": 0.05, "Al": 1.88}, "charges_of_unlike_sites_e": {"Pd1": -0.54, "Pd2": -0.72, "Ag1": 0.06, "Ag2": -0.03, "Ag3": 0.08}, "mean_basin_volumes_Å3": {"Pd": 18.1, "Ag": 16.0, "Al": 6.3}}, "structure": {"cell": {"a": 4.19, "b": 12.551, "c": 7.031}, "sites": [["Pd", "4k", 0, 0, 0.2637], ["Pd", "8n", 0, 0.326, 0.2789], ["Ag", "2b", 0.5, 0, 0], ["Ag", "2c", 0.5, 0, 0.5], ["Ag", "4i", 0, 0.1666, 0], ["Al", "4j", 0, 0.1604, 0.5]], "relaxed_in": "r²SCAN", "starting_structure": "a calculated one from the Alexandria database"}, "ground_state": {"method": "r²SCAN", "program": "our DFT code", "energy_above_hull_meV_per_atom": 23, "magnetic_order": "none"}, "run_times": {"this_property": ["Our DFT code, r²SCAN single point with Bader charges (12 atoms, 480 k-points): 60 s on 4 vCPUs (Intel Xeon)."]}}